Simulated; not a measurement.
{"formula": "Zr2Ni4ZnAl", "space_group": "P-3m1", "property": "electric field gradients and quadrupole couplings", "method": {"name": "r²SCAN", "program": "our DFT code", "known_error": "In our tests on 74 crystals, 83 quadrupole couplings of various elements lay typically 10% from the measured ones, and within 25% four times in five, though small ones can be far off."}, "notes": ["The gradients are for atoms at rest. Vzz is the tensor's principal value of largest size. A coupling is the size of eQVzz/h, for the isotope's tabulated quadrupole moment Q (Stone, IAEA, INDC(NDS)-0833, 2021). A site's number counts its element's sites in the structure's order."], "caution": "Some of these results are doubtful; see the notes after them.", "structure": {"cell": {"a": 4.067, "c": 8.023}, "sites": [["Zr", "2d", "1/3", "2/3", 0.2484], ["Ni", "2d", "1/3", "2/3", 0.5839], ["Ni", "2d", "1/3", "2/3", 0.9151], ["Zn", "1a", 0, 0, 0], ["Al", "1b", 0, 0, 0.5]], "relaxed_in": "r²SCAN", "starting_structure": "a calculated one from the Open Quantum Materials Database"}, "values": {"sites": {"Zr": {"Vzz_1e21_V_per_m2": -5.77, "asymmetry": 0.0, "isotope": "91Zr", "quadrupole_coupling_size_MHz": 24.6, "highest_NQR_line_MHz": 7.37}, "Ni1": {"Vzz_1e21_V_per_m2": -2.39, "asymmetry": 0.0, "isotope": "61Ni", "quadrupole_coupling_size_MHz": 9.36, "highest_NQR_line_MHz": 4.68}, "Ni2": {"Vzz_1e21_V_per_m2": -3.6, "asymmetry": 0.0, "isotope": "61Ni", "quadrupole_coupling_size_MHz": 14.1, "highest_NQR_line_MHz": 7.04}, "Zn": {"Vzz_1e21_V_per_m2": 6.99, "asymmetry": 0.0, "isotope": "67Zn", "quadrupole_coupling_size_MHz": 20.6, "highest_NQR_line_MHz": 6.19}, "Al": {"Vzz_1e21_V_per_m2": 3.67, "asymmetry": 0.0, "Vzz_axis": "along c", "isotope": "27Al", "quadrupole_coupling_size_MHz": 13.0, "highest_NQR_line_MHz": 3.9}}}, "ground_state": {"method": "r²SCAN", "program": "our DFT code", "energy_above_hull_meV_per_atom": 4, "magnetic_order": "none"}, "notes_on_the_results": {"notes": ["By Löwdin's projections, Al's p orbital along the axis of Vzz holds 0.83 electrons, and the two across it 0.93 each on average. These counts move charge from anions to cations, so they compare only between sites with like neighbours, and to about 0.03 electron. In our tests an imbalance of under 0.2 electron followed the gradient poorly.", "The gradient at Ni1 and Ni2 is less sure than the known error says. In our repeats of gradients over 0.3 × 10²¹ V/m² that passed our other checks, our DFT code's and VASP's sizes differed by over a quarter at 17 of 48 sites of Ni and 12 of 44 of Ir, against 4% of all others.", "At Zr, Ni1, Ni2 and Zn, a coarser mesh of k-points may change the gradient by up to a quarter, or by 0.04 × 10²¹ V/m² where it is small."]}, "run_times": {"this_property": ["Our DFT code, r²SCAN single point with electric field gradients, 2 runs (8 atoms): 8 s (1,944 k-points) and 25 s (4,000 k-points) on 16 vCPUs (AMD EPYC).", "Our DFT code, r²SCAN single point (8 atoms, 882 k-points): 29 s on 4 vCPUs (AMD EPYC).", "Together these used 11 vCPU-minutes."]}}